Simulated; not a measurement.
{"formula": "Y2IrAl", "space_group": "P2_1/m", "property": "orbital make-up of the electronic states", "method": {"name": "r²SCAN, with Löwdin's projections of the states", "program": "our DFT code", "known_error": "In our tests on 61 crystals, our DFT code and VASP agreed within 0.05 eV on a centre and 1 point on a share nine times in ten, but another choice of orbitals often changes a share by 10 to 60% of itself, and typically moves a centre by 0.1 eV, or by 0.3 for an early metal's d and 0.7 for a metal's p."}, "notes": ["Our DFT code projects the states on free atoms' orbitals, made orthogonal by Löwdin's method, and our own script averages over energy, so counts and shares are approximate.", "A shell's centre is the mean energy of the middle 80% of its filled states, over all its element's atoms, and its marks are the means around their 10% and 90% points. Its count includes its share of the bonds, so a formally empty shell has one too.", "Energies are from the Fermi level, and states are counted down to −12 eV, or −17 for Y 4d and Al 3p. A shell may have gaps between its marks, so its centre is a mean and needn't be a level. Weight in a distant band can pull a mark far out, and the centre too.", "Densities of states are of both spins, and are converged to about 5%, except beside narrow peaks and in dips. Those at the Fermi level are averaged over about 0.1 eV, so beside a steep edge they take in its tail.", "The rest of the states lies in shells that aren't named, such as most elements' outer s, or in no orbital, as between the atoms. Most metals' empty p shells aren't projected on, so their neighbours' counts and shares take in part of that weight.", "The d shell of Y is wide enough to take in part of the neighbours' states, so its weight in the filled states and at the Fermi level can be too high.", "These states are calculated without spin–orbit coupling, which would split Ir 5d."], "values": {"filled_shells": {"Y 4d": {"electrons_per_atom": 2.0, "centre_eV": -2.02, "lower_mark_eV": -4.4, "upper_mark_eV": -0.3}, "Ir 5d": {"electrons_per_atom": 8.1, "centre_eV": -2.74, "lower_mark_eV": -3.7, "upper_mark_eV": -1.6}, "Al 3p": {"electrons_per_atom": 2.3, "centre_eV": -2.22, "lower_mark_eV": -4.5, "upper_mark_eV": -0.3}}, "states_at_the_fermi_level_per_eV_per_atom": 0.71, "mean_states_per_eV_per_atom_in_ranges_from_the_fermi_level": {"−1.5 to 0 eV": 0.61, "−0.3 to 0 eV": 0.73, "0 to 0.3 eV": 0.75, "0 to 1.5 eV": 0.75}, "shares_at_the_fermi_level_percent": {"Y 4d": 51, "Al 3p": 26, "Ir 5d": 11, "the rest": 12}, "states_at_the_fermi_level_per_eV_per_atom_of_its_element": {"Y 4d": 0.72, "Ir 5d": 0.31, "Al 3p": 0.74}}, "structure": {"cell": {"a": 6.08, "b": 3.834, "c": 8.545, "beta": 109.44}, "sites": [["Y", "2e", 0.1932, 0.25, 0.4046], ["Y", "2e", 0.7382, 0.25, 0.9472], ["Ir", "2e", 0.1248, 0.25, 0.7884], ["Al", "2e", 0.6482, 0.25, 0.284]], "relaxed_in": "r²SCAN", "starting_structure": "a calculated one from the Alexandria database"}, "ground_state": {"method": "r²SCAN", "program": "our DFT code", "energy_above_hull_meV_per_atom": 85, "magnetic_order": "none"}, "notes_on_the_results": {"notes": ["Within 1.5 eV of the Fermi level the density of states, per eV and atom and averaged over about 0.1 eV, is highest (0.93) at −0.60 eV. Within 1.5 eV of the Fermi level it is lowest (0.38) at −1.05 eV."]}, "run_times": {"this_property": ["Our DFT code, r²SCAN single point with density of states (8 atoms, 270 k-points, 1,632-point k-mesh for the density of states): 19 s on 16 vCPUs (AMD EPYC)."]}}